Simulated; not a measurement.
{"formula": "HfTiZnGa", "space_group": "I-4m2", "property": "relaxed structure and formation energy", "method": {"name": "r²SCAN", "program": "dft", "known_error": "On alloys and other crystals with few anions or none in our tests, it missed measured formation enthalpies by 0.05 eV per atom and volumes by 1.5% on average. Its competing phases and elements may have used any of our builds. Put on one zero, their energies agreed within 0.13 meV per atom in nine of ten, but about one magnetic run in fifty ended in another state."}, "notes": ["A learned potential took the relaxation's first steps, and DFT finished it. No distortion of lower symmetry was looked for, except any that an order of spins or orbitals brings, so the crystal may be unstable against one.", "The values with spin–orbit coupling rest on a further run, with no atom moved and the spins started along c. All the others leave it out.", "The hull is built from a list of measured and predicted phases of these elements, in the same method. Most of those were relaxed by a learned potential and then loosely by DFT, which in a few left the potential's cell as it was.", "In our tests the cohesive energies of 22 transition metals missed by 0.4 eV per atom on average, and a compound carries its elements' errors in proportion.", "The states at the Fermi level are averaged over about 0.1 eV.", "Our list of phases has no other structure of this formula, so none was compared.", "r²SCAN can give a metal moments that are too large, or that the real one lacks, and can choose the wrong order."], "caution": "Some of these results are doubtful; see the notes after them.", "values": {"formation_energy_eV_per_atom": -0.368, "energy_above_hull_meV_per_atom": 96, "cohesive_energy_eV_per_atom": 4.21, "band_gap_eV": 0.0, "states_at_fermi_level_per_eV_per_atom": 0.59, "unenhanced_sommerfeld_coefficient_mJ_per_K2_per_mol_of_atoms": 1.38, "density_g_per_cm3": 9.0, "volume_Å3_per_atom": 16.68, "magnetic_order": "antiferromagnetic", "kind_of_order_is_decided_in_this_method": true, "net_moment_μB_per_formula_unit": 0.0, "formation_energy_with_spin_orbit_eV_per_atom": -0.367, "band_gap_with_spin_orbit_eV": 0.0, "states_at_fermi_level_with_spin_orbit_per_eV_per_atom": 0.59, "dimensions_of_bonding": 3, "is_polar": false, "nearest_neighbours_Å": {"Hf–Ga": 2.84, "Hf–Zn": 2.84, "Ti–Zn": 2.84}, "neighbours": {"Hf": "4 Zn at 2.84 Å, 4 Ga at 2.84 Å and 4 Ti at 2.92 Å [cuboctahedron]", "Ti": "4 Zn at 2.84 Å, 4 Ga at 2.84 Å and 4 Hf at 2.92 Å [cuboctahedron]", "Zn": "4 Hf at 2.84 Å, 4 Ti at 2.84 Å and 4 Ga at 2.92 Å [cuboctahedron]", "Ga": "4 Hf at 2.84 Å, 4 Ti at 2.84 Å and 4 Zn at 2.92 Å [cuboctahedron]"}, "lowest_mixture_of_other_formulas": [{"formula": "Hf3Ti2Ga3", "space_group": "P6_3/mcm", "share_of_atoms": 0.5, "formation_energy_eV_per_atom": -0.56, "structure_is_from": "the Materials Project"}, {"formula": "TiZn2", "space_group": "P6_3/mmc", "share_of_atoms": 0.375, "formation_energy_eV_per_atom": -0.29, "structure_is_from": "the Materials Project"}, {"formula": "HfGa", "space_group": "I4_1/amd", "share_of_atoms": 0.125, "formation_energy_eV_per_atom": -0.604, "structure_is_by_analogy": true}], "energy_above_that_mixture_meV_per_atom": 96}, "structure": {"cell": {"a": 4.133, "c": 7.809}, "sites": [["Hf", "2a", 0, 0, 0], ["Ti", "2b", 0, 0, 0.5], ["Zn", "2c", 0, 0.5, 0.25], ["Ga", "2d", 0, 0.5, 0.75]], "relaxed_in": "r²SCAN", "before_relaxation": {"source": "a calculated one from the Alexandria database", "space_group": "I-4m2", "cell": {"a": 4.178, "c": 7.762}, "sites": [["Hf", "2a", 0, 0, 0], ["Ti", "2b", 0, 0, 0.5], ["Zn", "2c", 0, 0.5, 0.25], ["Ga", "2d", 0, 0.5, 0.75]]}}, "notes_on_the_results": {"notes": ["The formation energy is relative to hcp Hf, ω-Ti (lower in r²SCAN than its usual form), hcp Zn and α-Ga.", "The HfGa in the mixture lies 29 meV per atom below a measured form, which is in space group Pbcm (COD 1522450).", "In its magnetic order, a distortion strains the crystal by up to 0.4%, which is averaged out in the structure that is given."]}, "run_times": {"relaxation_and_ground_state": ["The learned potential PET-MAD, first guess at the structure, which DFT may not use (4 atoms): 11 s on 4 vCPUs (AMD EPYC).", "r²SCAN single point, 6 runs: from 6 s (4 atoms, 128 k-points, spin-polarised) to 24 s (8 atoms, 216 k-points, spin-polarised, light settings) on 4 vCPUs, summing to 79 s.", "r²SCAN single point, 3 runs (8 atoms, spin-polarised): from 9 s (300 k-points, light settings) to 18 s (720 k-points) on 16 vCPUs (AMD EPYC), summing to 40 s.", "r²SCAN relaxation (4 atoms, 600 k-points, spin-polarised, 6 steps): 28 s on 4 vCPUs (AMD EPYC).", "r²SCAN relaxation, 2 runs (spin-polarised): 18 s (8 atoms, 288 k-points, 4 steps) and 63 s (4 atoms, 3,456 k-points, 5 steps) on 16 vCPUs.", "r²SCAN single point with band energies (8 atoms, 720 k-points, bands at 482 k-points, spin-polarised): 28 s on 16 vCPUs (AMD EPYC).", "r²SCAN single point with density of states (8 atoms, 189 k-points, 1,512-point k-mesh for the density of states, spin-polarised): 31 s on 16 vCPUs (AMD EPYC).", "r²SCAN+SOC single point with density of states (8 atoms, 189 k-points, 1,512-point k-mesh for the density of states): 1.7 min on 16 vCPUs (Intel Xeon).", "Together these used 83 vCPU-minutes."]}}